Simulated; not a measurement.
{"formula": "Ag2MgGaF7", "space_group": "Imma", "property": "dielectric response", "method": {"name": "r²SCAN perturbation theory, at 0 K", "program": "dft", "known_error": "In our tests against measurements, in r²SCAN, electronic permittivities under 5, in transition metals' compounds, were typically 10% off (4 crystals)."}, "notes": ["The indices and the reflectance, at normal incidence, hold well below the gap and above the vibrations, and the polarisability is by Clausius and Mossotti's relation. A single permittivity is a mean over directions, and the single index and the reflectance follow from the mean electronic permittivity. The principal indices are listed lowest first, and the birefringence is their spread.", "Tensors have x along a and y in the plane of a and b, and a Born tensor is that of the atom at its site's listed position, with a row for each direction of the field. An element's sites are numbered in the structure's order.", "The listed frequencies are harmonic, at Γ and transverse, with each degenerate set given once, and a negative one is imaginary. Stability away from Γ wasn't calculated.", "The remaining notes are on the crystal's structure and ground state.", "r²SCAN puts Cu's and Ag's filled d levels too high, so such a compound's gap is typically 1 to 2 eV too narrow, and can close."], "caution": "Some of these results are doubtful; see the notes after them.", "values": {"static_permittivity": null, "electronic_permittivity": 2.47, "ionic_permittivity": null, "refractive_index": 1.57, "principal_refractive_indices": [1.566, 1.573, 1.579], "birefringence": 0.013, "reflectance_below_the_gap": 0.05, "electronic_polarisability_Å3_per_formula_unit": 11.1, "static_permittivity_tensor": null, "electronic_permittivity_tensor": [[2.49, 0, 0], [0, 2.47, 0], [0, 0, 2.45]], "born_charges_e": [{"site": "Ag1", "mean": 1.38, "tensor": [[1.45, 0, 0], [0, 1.27, 0.08], [0, 0.09, 1.42]]}, {"site": "Ag2", "mean": 1.36, "tensor": [[1.49, 0, -0.18], [0, 1.45, 0], [-0.15, 0, 1.14]]}, {"site": "Mg", "mean": 2.14, "tensor": [[2.0, 0, 0.07], [0, 2.18, 0], [-0.06, 0, 2.25]]}, {"site": "Ga", "mean": 3.06, "tensor": [[3.13, 0, 0], [0, 2.99, -0.28], [0, -0.35, 3.04]]}, {"site": "F1", "mean": -1.14, "tensor": [[-1.2, 0, 0], [0, -1.19, 0], [0, 0, -1.03]]}, {"site": "F2", "mean": -1.16, "tensor": [[-1.0, 0, 0], [0, -1.12, 0.19], [0, 0.19, -1.36]]}, {"site": "F3", "mean": -1.12, "tensor": [[-1.22, -0.21, -0.1], [-0.2, -1.12, -0.15], [-0.08, -0.12, -1.02]]}], "infrared_active_frequencies_cm-1": [-16, -13, 33, 43, 63, 65, 68, 83, 112, 114, 134, 145, 147, 173, 185, 204, 213, 242, 243, 246, 272, 272, 290, 304, 391, 404, 404, 440, 447, 454, 508, 529, 534, 562], "permittivity_that_each_adds": null, "other_optical_frequencies_cm-1": [34, 51, 64, 91, 140, 149, 153, 155, 160, 185, 189, 205, 214, 240, 241, 251, 303, 307, 317, 321, 381, 390, 404, 406, 424, 518, 550, 566, 583], "highest_polar_longitudinal_frequency_cm-1": 596}, "structure": {"cell": {"a": 7.255, "b": 10.188, "c": 7.671}, "sites": [["Ag", "4a", 0, 0, 0], ["Ag", "4c", 0.25, 0.25, 0.25], ["Mg", "4d", 0.25, 0.25, 0.75], ["Ga", "4b", 0, 0, 0.5], ["F", "4e", 0, 0.25, 0.8454], ["F", "8h", 0, 0.0919, 0.2831], ["F", "16j", 0.1882, 0.1141, 0.5744]], "relaxed_in": "r²SCAN", "starting_structure": "a calculated one from the Materials Cloud three-dimensional crystals database, as copied in the data set Massive Atomic Diversity"}, "ground_state": {"method": "r²SCAN", "program": "dft", "energy_above_hull_meV_per_atom": 0, "magnetic_order": "none"}, "notes_on_the_results": {"notes": ["The static permittivity is too unsure to count as a result. A polar vibration, at 16i cm⁻¹, is too near zero to tell whether the crystal would distort, since for such a vibration a real frequency under 20 cm⁻¹ can't be told from an imaginary one. From the electrons and the real vibrations alone, the static permittivity would be 6.59 along a, 13.0 along b and 8.49 along c, with a mean of 9.35.", "The lowest optical vibration's kinetic energy is 98% Ag, and the highest one's 100% F.", "By site, the lowest vibration's kinetic energy is 98% Ag2.", "The structure's symmetry forbids piezoelectricity."]}, "run_times": {"this_property": ["r²SCAN DFPT Γ-point phonons, permittivity and Born charges with their ground state (22 atoms, 72 k-points, further k-points of its own for the field's response): 91 s on 16 vCPUs (AMD EPYC)."]}}